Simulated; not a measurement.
{"formula": "Ca2TaVO6", "space_group": "P2_1/c", "property": "surface energy and band edges", "of": {"face": "(0 0 1)", "terminations": ["Ca2O2, with 2 O at 1.57 Å beneath it as cut", "2 O, with TaV at 0.36 Å beneath it as cut"]}, "method": {"name": "r²SCAN+U (U = 1 eV on V) on a slab", "program": "dft"}, "notes": ["The cut breaks 19.8 Ca–O (2.36 to 2.73 Å), 3.3 Ta–O (1.99 Å) and 3.3 V–O (1.99 Å) bonds per nm², for the two new faces together.", "The slab's two sides differ, so its energy and stress are their means, and any pair of numbers is in the order of the terminations.", "In the slab, the orbitals that have a U started from the crystal's own filling. The free atoms were slightly shaken. The outer ions' other fillings weren't searched, and one may lie lower.", "The slab is bare and stoichiometric. A learned potential (PET-OMat) chose its cut and starting positions, from which r²SCAN+U relaxed it, with its middle held.", "The values leave out spin–orbit coupling.", "The remaining notes are on the crystal's structure and ground state.", "In our tests on oxides, the gap in r²SCAN with a U missed measured ones by 0.5 eV on average, and was about as often too wide as too narrow.", "r²SCAN+U can choose the wrong magnetic order, or give one to a crystal that really has none."], "caution": "Some of these results are doubtful; see the notes after them.", "values": {"mean_surface_energy_J_per_m2": null, "ionisation_energy_eV": null, "electron_affinity_eV": null}, "structure": {"cell": {"a": 5.443, "b": 5.566, "c": 9.422, "beta": 125.26}, "sites": [["Ca", "4e", 0.2629, 0.0476, 0.7509], ["Ta", "2a", 0, 0, 0], ["V", "2d", 0.5, 0, 0.5], ["O", "4e", 0.1625, 0.0257, 0.25], ["O", "4e", 0.2476, 0.7129, 0.0484], ["O", "4e", 0.3382, 0.2066, 0.0443]], "relaxed_in": "r²SCAN+U (U = 1 eV on V)", "starting_structure": "a calculated one from the Alexandria database", "slab": {"atoms": 80, "thickness_A": 15.4, "surface_cell": {"a": 7.79, "b": 7.79, "gamma": 91.3}}}, "ground_state": {"method": "r²SCAN+U", "program": "dft", "energy_above_hull_meV_per_atom": 0, "magnetic_order": "antiferromagnetic"}, "notes_on_the_results": {"notes": ["The slab, or the cell that it's set against, may not have kept the crystal's state of spins and orbitals. So its figures are unreliable, and none is given as a value."], "on_the_method": {"known_error": "None applies, since it gives no value."}}, "run_times": {"this_property": ["The learned potential PET-OMat, first guess at the structure, which DFT may not use (40 atoms): 8 s on 4 vCPUs (AMD EPYC).", "The learned potential PET-OMat, screening and relaxations of candidate slabs, 4 runs: from 2.2 min (at most 96 atoms, 1 face) to 9.7 min (at most 200 atoms, 8 faces) on 16 vCPUs (AMD EPYC), summing to 20 min.", "r²SCAN+U single point, 10 runs (spin-polarised): from 48 s (40 atoms, 30 k-points) to 12 min (120 atoms, 9 k-points, cell with vacuum) on 16 vCPUs (Intel Xeon), summing to 33 min.", "r²SCAN+U relaxation in a fixed cell, 7 runs (spin-polarised): from 2.9 min (40 atoms, 30 k-points, 5 steps) to 9.9 min (80 atoms, 9 k-points, cell with vacuum, 8 steps) on 16 vCPUs (Intel Xeon), summing to 45 min.", "r²SCAN+U single point with band energies, 2 runs (spin-polarised): 36 s (40 atoms, 16 k-points, bands at 1 k-point) and 16 min (120 atoms, 12 k-points, bands at 17 k-points, cell with vacuum) on 16 vCPUs (Intel Xeon).", "HSE06 single point with band energies (40 atoms, 16 k-points, bands at 2 k-points, spin-polarised): 3.1 min on 32 vCPUs (AMD EPYC).", "HSE06 single point (80 atoms, 6 k-points, spin-polarised, cell with vacuum): 11 h on 32 vCPUs (Intel Xeon).", "Together these used 376 vCPU-hours.", "These runs were for 3 cuts of its faces together."]}}